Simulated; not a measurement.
{"formula": "SnS", "space_group": "Pnma", "property": "point defect", "of": {"defect": "Li on Sn's site"}, "method": {"name": "r²SCAN+rVV10 supercell at one k-point, searched from several starting structures in PBEsol, corrected for its size, and set against HSE06's band edges", "program": "VASP 6.6.1, with our DFT code for the band edges and the permittivity, and pydefect 0.10.1 for the correction", "known_error": "Twenty-four acceptors' levels were 0.26 eV from measured ones on average, and mostly too deep; formation energies were 0.5 eV off for Schottky and Frenkel pairs, nearly all in halides, and a like calculation of neutral oxygen vacancies was 0.8 eV off."}, "notes": ["Charges from +1 to −1 were calculated, in a supercell of 48 atoms whose images lie 9.7 Å apart. There, at one mean-value k-point, away from Γ, VASP relaxed seven defect structures with PBEsol, and then, with r²SCAN+rVV10, the best at each charge that the defect held. A relaxation stops, often at its first step in the second functional, once it is predicted to gain under 4 meV more in the first or 8 meV in the second, and that gain is counted. One that runs out of steps may have up to 50 meV left. The size correction (after Kumagai and Oba) uses a static permittivity of 23 to 33 by axis.", "Only the nearest neighbours are listed, so longer bonds may be left out."], "caution": "Some of these results are doubtful; see the notes after them.", "structure": {"cell": {"a": 11.176, "b": 3.956, "c": 4.444}, "sites": [["Sn", "4c", 0.1186, 0.25, 0.1289], ["S", "4c", 0.3501, 0.25, 0.0154]], "relaxed_in": "r²SCAN+rVV10", "starting_structure": "a measured one from the Crystallography Open Database"}, "values": {"host_band_gap_eV": 1.18, "stable_charges": [0, -1], "transition_levels": [{"charges": "0/-1", "above_valence_band_eV": 0.01, "below_conduction_band_eV": 1.17, "kind": "shallow acceptor"}], "formation_energy_with_fermi_level_at_valence_band_top_eV": {"0": 0.99, "-1": 0.99}, "formation_energy_with_fermi_level_in_mid_gap_eV": 0.41, "growth_for_these_energies": {"favours_the_defect": "most", "chemical_potentials_from_elements_at_0_K_eV": {"Li": -1.85, "Sn": -0.22}, "in_equilibrium_with": ["solid Li₂SnS₃ from the Materials Project"]}}, "ground_state": {"method": "r²SCAN+rVV10", "program": "our DFT code", "energy_above_hull_meV_per_atom": 0, "magnetic_order": "none"}, "notes_on_the_results": {"notes": ["Aligned by the mean electrostatic potential, HSE06's valence-band top lies 0.15 eV below r²SCAN+rVV10's, and its conduction-band bottom 0.05 eV above r²SCAN+rVV10's, whose gap is 0.98 eV with the supercell's settings. These values leave out spin–orbit coupling, which narrows the ground state's gap by 0.02 eV. Unless it is said below, a deep level stays put while those edges move, so its depth changes by that edge's shift.", "The level (0/−1) is shallow: no deeper state of its hole was found by a search that began in PBEsol, and a hydrogen-like model with a calculated band mass of 0.48 free-electron masses binds it by under 0.01 eV.", "At a charge of −1, it has 3 S at 2.42 to 2.47 Å, where Sn had 3 S at 2.64 Å, and lies 0.5 Å off the site.", "With the Fermi level at the valence-band top, the formation energy is 2.09 eV at a charge of +1. By these runs that charge is never stable, and in a larger cell the defect may not keep it.", "With the Fermi level less than 0.18 eV below the conduction-band bottom its energy is below zero, so it would form until it had pushed the Fermi level back.", "The remaining notes are on the crystal's structure and ground state.", "At its size, the gap in r²SCAN+rVV10 is typically 20 to 40% too narrow, by our tests, and can be under half the real one."]}, "run_times": {"this_property": ["Our DFT code, r²SCAN single point, 2 runs (8 atoms): 4 s (50 k-points) and 9 s (210 k-points) on 4 vCPUs (Intel Xeon 6975P-C).", "Our DFT code, r²SCAN single point with band energies, 5 runs (8 atoms): from 5 s (50 k-points, bands at 6 k-points) to 11 s (50 k-points, bands at 35 k-points) on 4 vCPUs, summing to 38 s.", "Our DFT code, HSE06 single point with band energies (8 atoms, 72 k-points, bands at 8 k-points): 2.0 min on 16 vCPUs (AMD EPYC).", "Our DFT code, r²SCAN DFPT Γ-point phonons, permittivity and Born charges with their ground state (8 atoms, 120 k-points, 360-point k-mesh for the density and further k-points of its own for the field's response): 6.5 min on 4 vCPUs (Intel Xeon Platinum 8488C).", "pydefect, finite-size charge corrections, 6 runs: 2 to 3 s each on 4 vCPUs (AMD EPYC), summing to 14 s.", "Its runs, timed or not, include those on the perfect crystal, and any on an element, but not those behind its hull of competing phases."]}}